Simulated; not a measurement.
{"formula": "PtAu14Sn", "space_group": "Amm2", "property": "Mössbauer parameters", "of": {"nucleus": "119Sn"}, "method": {"name": "r²SCAN", "program": "dft", "known_error": "In our tests its isomer shifts missed 27 measured ones by 0.12 mm/s on average, and its splittings were typically a quarter off, and too large for tin(II)."}, "notes": ["The parameters are for atoms at rest. Velocities are for the γ ray of 23.87 keV. The splitting has the sign of eQVzz, for the excited level's tabulated quadrupole moment Q of −132 mb (Stone, IAEA, INDC(NDS)-0833, 2021).", "The isomer shift is against CaSnO₃ or SnO₂, from the density at the nucleus by a straight line that is fitted to the measured shifts of 27 sites. How well it ranks similar crystals hasn't been tested.", "Spin–orbit coupling is left out, which can move the gradients at and beside Pt, Au and Sn. In our tests it moved some heavy elements' by next to nothing, and Bi's in Bi₂Se₃ by over half."], "structure": {"cell": {"a": 9.726, "b": 5.747, "c": 10.104}, "sites": [["Pt", "2a", 0, 0, 0], ["Au", "2b", 0.5, 0, 0.1641], ["Au", "2b", 0.5, 0, 0.6646], ["Au", "4c", 0.2484, 0, 0.8321], ["Au", "4c", 0.2544, 0, 0.3306], ["Au", "4d", 0, 0.2482, 0.2497], ["Au", "4e", 0.5, 0.2493, 0.9144], ["Au", "8f", 0.2507, 0.249, 0.0813], ["Sn", "2a", 0, 0, 0.4986]], "relaxed_in": "r²SCAN", "starting_structure": "a calculated one from the Alexandria database"}, "values": {"sites": {"Sn": {"isomer_shift_mm_per_s": 1.93, "quadrupole_splitting_mm_per_s": 0.67, "Vzz_1e21_V_per_m2": -7.79, "asymmetry": 0.45, "Vzz_axis": "along b (towards a neighbouring Pt)"}}}, "ground_state": {"method": "r²SCAN", "program": "dft", "energy_above_hull_meV_per_atom": 68, "magnetic_order": "none"}, "notes_on_the_results": {"notes": ["At Sn, a coarser mesh of k-points changes the quadrupole splitting by 0.09 mm/s.", "By Löwdin's projections, Sn's valence shell holds 1.61 s and 2.88 p electrons, of which the p orbital along the axis of Vzz holds 0.98 electrons, and the two across it 0.95 each on average. These counts move charge from anions to cations, so they compare only between sites with like neighbours, and to about 0.03 electron. In our tests an imbalance of under 0.2 electron followed the gradient poorly. In a few test crystals an s electron was worth about +3.6 mm/s of shift, and a p electron −0.4."]}, "run_times": {"this_property": ["r²SCAN single point with electric field gradients, 2 runs (16 atoms): 31 s (320 k-points) and 85 s (847 k-points) on 16 vCPUs (Intel Xeon).", "r²SCAN single point (16 atoms, 768 k-points): 2.2 min on 16 vCPUs (Intel Xeon).", "Together these used 66 vCPU-minutes."]}}